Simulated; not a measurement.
{"formula": "YFe", "space_group": "P6_3/mmc", "property": "relaxed structure and formation energy", "method": {"name": "r²SCAN+rVV10", "program": "dft", "known_error": "On layered crystals in our tests, it missed measured formation enthalpies by 0.08 eV per atom and volumes by 1.9% on average. Its competing phases and elements may have used any of our builds. Put on one zero, their energies agreed within 0.13 meV per atom in nine of ten, but about one magnetic run in fifty ended in another state."}, "notes": ["A learned potential took the relaxation's first steps, and DFT finished it. No distortion of lower symmetry was looked for, except any that an order of spins or orbitals brings, so the crystal may be unstable against one.", "The hull is built from a list of measured and predicted phases of these elements, in the same method. Most of those were relaxed by a learned potential and then loosely by DFT, which in a few left the potential's cell as it was.", "In our tests the cohesive energies of 22 transition metals missed by 0.4 eV per atom on average, and a compound carries its elements' errors in proportion.", "The states at the Fermi level are averaged over about 0.1 eV.", "A label such as Fe1 counts that element's sites, in the structure's order.", "r²SCAN puts the magnetic metals Cr, Fe and Co too low in energy beside many of their compounds, so one that has been made can seem unstable, most of all where that element is among its competing phases. In our tests, the formation energies of CoSb, Co₂P, Zr₂Co, HfCo₂, FeGe, FeSi and Cr₃Si lay about 0.1 to 0.2 eV per atom above measured ones, but those of Pt's alloys with Cr or Fe (CrPt₃, FePt, FePt₃ and Fe₃Pt) lay about as far below.", "r²SCAN+rVV10 can give a metal moments that are too large, or that the real one lacks, and can choose the wrong order."], "values": {"formation_energy_eV_per_atom": 0.153, "energy_above_hull_meV_per_atom": 161, "cohesive_energy_eV_per_atom": 4.48, "band_gap_eV": 0.0, "states_at_fermi_level_per_eV_per_atom": 0.79, "unenhanced_sommerfeld_coefficient_mJ_per_K2_per_mol_of_atoms": 1.86, "density_g_per_cm3": 5.24, "volume_Å3_per_atom": 22.93, "magnetic_order": "antiferromagnetic", "kind_of_order_is_decided_in_this_method": true, "net_moment_μB_per_formula_unit": 0.0, "dimensions_of_bonding": 2, "is_polar": false, "nearest_neighbours_Å": {"Fe–Fe": 2.22, "Y–Fe": 2.95}, "neighbours": {"Y": "6 Fe at 2.95 Å", "Fe1": "3 Fe at 2.22 Å and 6 Y at 2.95 Å", "Fe2": "3 Fe at 2.22 Å and 6 Y at 2.95 Å"}, "shortest_distances_of_other_pairs_Å": {"Y–Y": 3.85}, "lowest_mixture_of_other_formulas": [{"formula": "Y6Fe23", "space_group": "Fm-3m", "share_of_atoms": 0.63, "formation_energy_eV_per_atom": -0.012, "structure_is_from": "the Materials Project"}, {"formula": "Y", "share_of_atoms": 0.37}], "energy_above_that_mixture_meV_per_atom": 161}, "structure": {"cell": {"a": 3.85, "c": 14.294}, "sites": [["Y", "4f", "1/3", "2/3", 0.6142], ["Fe", "2b", 0, 0, 0.25], ["Fe", "2c", "1/3", "2/3", 0.25]], "relaxed_in": "r²SCAN+rVV10", "before_relaxation": {"source": "a calculated one from the Alexandria database", "space_group": "P6_3/mmc", "cell": {"a": 3.917, "c": 13.69}, "sites": [["Y", "4f", "1/3", "2/3", 0.6153], ["Fe", "2b", 0, 0, 0.25], ["Fe", "2c", "1/3", "2/3", 0.25]]}}, "notes_on_the_results": {"notes": ["The strongest bonds, judged by their lengths, form layers, and the shortest contact between those is Y–Y at 3.95 Å.", "The formation energy is relative to hcp Y (ferromagnetic in r²SCAN+rVV10, unlike the real metal; the moments lower that metal by about 40 meV per Y atom) and ferromagnetic bcc Fe.", "Another structure of this formula, one built by analogy in space group Pnma, lies 26 meV per atom below the crystal. That structure has a formation energy of 0.128 eV per atom and 21.8 Å³ per atom, and is listed with 8 atoms in its primitive cell. On its own mesh of k-points, that structure's gap is zero in r²SCAN+rVV10."]}, "run_times": {"relaxation_and_ground_state": ["The learned potential PET-OMat, first guess at the structure, which DFT may not use (8 atoms): 7 s on 4 vCPUs (Intel Xeon).", "r²SCAN+rVV10 single point, 11 runs (8 atoms): from 9 s (300 k-points, light settings) to 30 s (300 k-points, spin-polarised, light settings) on 4 vCPUs (AMD EPYC), summing to 3.8 min.", "r²SCAN+rVV10 single point, 14 runs (spin-polarised): from 12 s (8 atoms, 576 k-points) to 70 s (16 atoms, 200 k-points, light settings) on 16 vCPUs (AMD EPYC), summing to 7.4 min.", "r²SCAN+rVV10 relaxation, 7 runs (8 atoms, spin-polarised): from 7 s (243 k-points, 2 steps) to 27 s (676 k-points, 5 steps) on 16 vCPUs (AMD EPYC), summing to 2.1 min.", "r²SCAN+rVV10 single point (8 atoms, 300 k-points, spin-polarised, light settings): 3.2 min on 4 vCPUs (AMD EPYC).", "r²SCAN+rVV10 single point with band energies (8 atoms, 676 k-points, bands at 123 k-points, spin-polarised): 29 s on 16 vCPUs (AMD EPYC).", "Together these used 3.1 vCPU-hours."]}}